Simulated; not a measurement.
{"formula": "Ni8N", "space_group": "Fm-3m", "property": "surface energy and work function", "of": {"face": "(1 1 0)", "terminations": ["Ni4N, with 4 Ni at 1.26 Å beneath it as cut", "4 Ni, with Ni4N at 1.26 Å beneath it as cut"]}, "method": {"name": "r²SCAN on a slab", "program": "dft", "known_error": "In our r²SCAN tests on four faces of Fe and Ni, work functions were 0.25 to 1.0 eV too low, and Fe's mean surface energy matched measurement; other magnets' are untested."}, "notes": ["The slab was started in the crystal's magnetic order, and no other was tried at the face.", "The surface stress is rough: in our test on one face of a metal, it went from 0.8 to 1.9 N/m with the mesh and the thickness.", "The moments are sizes, for each element's outermost atoms, however deep those lie. Each is within a sphere whose radius is about 0.4 of its atom's shortest bond, so a change in that bond at the face changes the value by that alone.", "The cut breaks 66.4 Ni–Ni (2.45 to 2.60 Å) and 5.5 Ni–N (1.84 Å) bonds per nm², for the two new faces together.", "The slab's two sides differ, so its energy and stress are their means, and any pair of numbers is in the order of the terminations.", "The slab is bare and stoichiometric. A learned potential (PET-OMat) chose its cut and starting positions, from which r²SCAN relaxed it, with its middle held. A reconstruction may have been missed, and no other thickness was tried.", "The remaining notes are on the crystal's structure and ground state.", "r²SCAN can give a metal moments that are too large, or that the real one lacks, and can choose the wrong order."], "values": {"mean_surface_energy_J_per_m2": 2.23, "work_function_eV": [4.48, 4.47], "mean_tensile_surface_stress_averaged_over_directions_N_per_m": 1.6, "outer_atoms_move_out_from_slab_middle_A": [{"Ni": -0.14, "N": 0.02}, {"Ni": -0.09}], "moment_within_spheres_of_topmost_atoms_μB": [{"Ni": {"least": 0.56, "greatest": 1.02}}, {"Ni": {"least": 0.34, "greatest": 1}}], "their_moment_within_spheres_in_the_crystal_μB": [{"Ni": {"least": 0.34, "greatest": 0.84}}, {"Ni": 0.34}]}, "structure": {"cell": {"a": 7.147}, "sites": [["Ni", "8c", 0.25, 0.25, 0.25], ["Ni", "24e", 0.2576, 0, 0], ["N", "4a", 0, 0, 0]], "relaxed_in": "r²SCAN", "starting_structure": "a guess, made by putting other elements into another crystal's structure, and relaxing or resizing it with learned potentials", "slab": {"atoms": 45, "thickness_A": 12.6, "surface_cell": {"a": 5.05, "b": 7.15, "gamma": 90.0}}}, "ground_state": {"method": "r²SCAN", "program": "dft", "energy_above_hull_meV_per_atom": 79, "magnetic_order": "ferromagnetic"}, "notes_on_the_results": {"notes": ["Another cut of this face gives 2.09 J/m².", "The remaining notes are on the crystal's structure and ground state.", "The crystal's relaxation began in space group I4/mmm with 9 atoms in the primitive cell, and ended within 0.03 Å of the higher symmetry of space group Fm-3m."]}, "run_times": {"this_property": ["The learned potential PET-OMat, first guess at the structure, which DFT may not use (9 atoms): 8 s on 4 vCPUs (AMD EPYC).", "The learned potential PET-OMat, screening and relaxations of candidate slabs, 3 runs (at most 96 atoms): from 38 s (1 face) to 2.2 min (7 faces) on 16 vCPUs (AMD EPYC), summing to 3.5 min.", "r²SCAN relaxation in a fixed cell, 5 runs (spin-polarised, cell with vacuum): from 46 s (27 atoms, 64 k-points, 4 steps) to 3.2 min (45 atoms, 48 k-points, 5 steps) on 16 vCPUs, summing to 8.9 min.", "r²SCAN single point, 6 runs (spin-polarised): from 42 s (27 atoms, 121 k-points, cell with vacuum) to 5.8 min (45 atoms, 88 k-points, cell with vacuum) on 16 vCPUs, summing to 22 min.", "r²SCAN single point, 3 runs (9 atoms, spin-polarised): from 2.6 min (2,299 k-points) to 10 min (2,288 k-points) on 4 vCPUs (Intel Xeon), summing to 18 min.", "Together these used 10 vCPU-hours.", "These runs were for 5 cuts of its faces together."]}}